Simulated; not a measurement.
{"formula": "Cs2OsOCl5", "space_group": "I4mm", "property": "magnetic ground state among collinear orders", "method": {"name": "r²SCAN+rVV10", "program": "dft", "known_error": "On insulators without a U in our tests, it told rightly whether a magnet has a net moment or is an antiferromagnet in 124 of 135, missed measured ordered moments by 0.4 μB on average, and gave an order to 9 of 22 that really have none. Its competing phases and elements may have used any of our builds. Put on one zero, their energies agreed within 0.13 meV per atom in nine of ten, but about one magnetic run in fifty ended in another state."}, "notes": ["The moments are spins alone, and a site's is that within a sphere whose radius is about 0.4 of its atom's shortest bond. That holds only a third to three quarters of a 4d or 5d ion's spin.", "A label such as Cl2 counts that element's sites, in the structure's order.", "The values with spin–orbit coupling rest on a further run, with no atom moved and the spins started along c. All the others leave it out.", "Without a U, the gap in r²SCAN+rVV10 of a compound with moments on an open d shell can be several times too narrow.", "The magnetic orders were compared without spin–orbit coupling, which is strong on Os, and can change which is lowest."], "caution": "Some of these results are doubtful; see the notes after them.", "values": {"magnetic_order": "antiferromagnetic", "kind_of_order_is_decided_in_this_method": true, "net_moment_μB_per_formula_unit": 0.0, "site_moments_μB": {"Os": [1.0, -1.0], "O": [0.61, -0.61], "Cl2": [0.05, -0.05]}, "with_spin_orbit": {"sizes_of_spin_moments_μB": {"Os": 0.85, "O": 0.54}}, "without_it_on_the_same_k_points": {"sizes_of_spin_moments_μB": {"Os": 0.99, "O": 0.61}}, "list_of_orders": [{"order": "the ground state's order (spins opposed in all of the Os–Os pairs at 6.93 Å and half at 7.18 Å)", "energy_meV_per_magnetic_atom": -10.5}, {"order": "spins opposed in none of the Os–Os pairs at 6.93 Å and all at 7.18 Å", "energy_meV_per_magnetic_atom": -2.3}, {"order": "parallel spins", "energy_meV_per_magnetic_atom": 0}]}, "structure": {"cell": {"a": 6.926, "c": 10.507}, "sites": [["Cs", "4b", 0, 0.5, 0], ["Os", "2a", 0, 0, 0.2395], ["O", "2a", 0, 0, 0.0684], ["Cl", "2a", 0, 0, 0.4743], ["Cl", "8c", 0.2392, 0.2392, 0.2478]], "relaxed_in": "r²SCAN+rVV10", "starting_structure": "a calculated one from the Alexandria database"}, "ground_state": {"method": "r²SCAN+rVV10", "program": "dft", "energy_above_hull_meV_per_atom": 37}, "notes_on_the_results": {"notes": ["By their coarse meshes of k-points, the list's energies can be several meV off.", "Spins are opposed in all of the Os–Os pairs at 6.93 Å and in half at 7.18 Å. The spins form alternating (110) layers, 4.9 Å apart.", "This is the lowest state found from 16 collinear starts. The list's distances and energies, per Os, are from rougher runs with fewer k-points, on one structure close to the final one. With the two compared states relaxed and with the full k-points, this state lies 2.6 meV per Os below parallel spins.", "The starting structure's symmetry leaves electrons in a partly filled degenerate level, which this order's lower symmetry splits. Parallel spins weren't found with the same distortion, so the small difference between the two may hold more than a coupling of the spins."]}}